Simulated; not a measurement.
{"formula": "Ca4NF5", "space_group": "Immm", "property": "electronic permittivity and Born charges", "method": {"name": "HSE06 perturbation theory, with the ions held, on the structure from r²SCAN", "program": "dft", "known_error": "In our tests of HSE06 on 19 crystals without moments, the electronic permittivity was typically 2% from the measured one, and at worst 35% too low."}, "notes": ["The indices and the reflectance, at normal incidence, hold well below the gap and above the vibrations, and the polarisability is by Clausius and Mossotti's relation. A single permittivity is a mean over directions, and the single index and the reflectance follow from the mean electronic permittivity. The principal indices are listed lowest first, and the birefringence is their spread.", "Tensors have x along a and y in the plane of a and b, and a Born tensor is that of the atom at its site's listed position, with a row for each direction of the field. An element's sites are numbered in the structure's order.", "The structure's stability wasn't tested in HSE06.", "The remaining notes are on the crystal's structure and ground state.", "The gap of a halide in r²SCAN is typically 25 to 35% too narrow, by our tests."], "structure": {"cell": {"a": 3.558, "b": 6.419, "c": 13.061}, "sites": [["Ca", "4g", 0, 0.254, 0], ["Ca", "4i", 0, 0, 0.3105], ["N", "2c", 0.5, 0.5, 0], ["F", "2b", 0, 0.5, 0.5], ["F", "8l", 0, 0.2644, 0.175]], "relaxed_in": "r²SCAN", "starting_structure": "a calculated one from the Alexandria database"}, "values": {"electronic_permittivity": 2.65, "refractive_index": 1.63, "principal_refractive_indices": [1.583, 1.619, 1.677], "birefringence": 0.093, "reflectance_below_the_gap": 0.057, "electronic_polarisability_Å3_per_formula_unit": 12.6, "electronic_permittivity_tensor": [[2.81, 0, 0], [0, 2.51, 0], [0, 0, 2.62]], "born_charges_e": [{"site": "Ca1", "mean": 2.13, "tensor": [[2.54, 0, 0], [0, 2.12, 0], [0, 0, 1.72]]}, {"site": "Ca2", "mean": 2.26, "tensor": [[2.19, 0, 0], [0, 2.03, 0], [0, 0, 2.56]]}, {"site": "N", "mean": -2.52, "tensor": [[-3.22, 0, 0], [0, -2.02, 0], [0, 0, -2.32]]}, {"site": "F1", "mean": -1.36, "tensor": [[-1.59, 0, 0], [0, -1.81, 0], [0, 0, -0.68]]}, {"site": "F2", "mean": -1.22, "tensor": [[-1.16, 0, 0], [0, -1.12, 0.26], [0, 0.36, -1.39]]}]}, "ground_state": {"method": "r²SCAN", "program": "dft", "energy_above_hull_meV_per_atom": 39, "magnetic_order": "none"}, "run_times": {"this_property": ["HSE06 single point (10 atoms, 45 k-points): 5 s on 16 vCPUs (AMD EPYC).", "HSE06 DFPT permittivity and Born charges with their ground state (10 atoms, 45 k-points, further k-points of its own for the field's response): 28 s on 16 vCPUs (Intel Xeon).", "Together these used 8.8 vCPU-minutes."]}}